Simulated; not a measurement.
{"formula": "Rb2KYF6", "space_group": "Fm-3m", "property": "electric field gradients and quadrupole couplings", "method": {"name": "r²SCAN", "program": "dft", "known_error": "In our tests on 74 crystals, 83 quadrupole couplings of various elements lay typically 10% from the measured ones, and within 25% four times in five, though small ones can be far off."}, "notes": ["The gradients are for atoms at rest. Vzz is the tensor's principal value of largest size.", "The remaining notes are on the crystal's structure and ground state.", "The gap of a halide in r²SCAN is typically 25 to 35% too narrow, by our tests."], "caution": "The crystal's structure or ground state is in some doubt; see the notes after the results.", "structure": {"cell": {"a": 9.317}, "sites": [["Rb", "8c", 0.25, 0.25, 0.25], ["K", "4a", 0, 0, 0], ["Y", "4b", 0.5, 0.5, 0.5], ["F", "24e", 0.2685, 0, 0]], "relaxed_in": "r²SCAN", "starting_structure": "a calculated one from the Materials Cloud three-dimensional crystals database, as copied in the data set Massive Atomic Diversity"}, "values": {"sites": {"Rb": {"Vzz_1e21_V_per_m2": 0.0}, "K": {"Vzz_1e21_V_per_m2": 0.0}, "Y": {"Vzz_1e21_V_per_m2": 0.0}, "F": {"Vzz_1e21_V_per_m2": -0.78, "asymmetry": 0.0, "Vzz_axis": "along ⟨100⟩ (towards a neighbouring Y)"}}}, "ground_state": {"method": "r²SCAN", "program": "dft", "energy_above_hull_meV_per_atom": 37, "magnetic_order": "none"}, "notes_on_the_results": {"notes": ["Among the atoms of F, Vzz lies along 3 different directions.", "By Löwdin's projections, F's p orbital along the axis of Vzz holds 1.90 electrons, and the two across it 1.92 each on average. These counts move charge from anions to cations, so they compare only between sites with like neighbours, and to about 0.03 electron. In our tests an imbalance of under 0.2 electron followed the gradient poorly.", "The remaining notes are on the crystal's structure and ground state.", "Another structure of this formula, one from the Materials Project in space group P2_1/c, lies 31 meV per atom below the crystal."]}, "run_times": {"this_property": ["r²SCAN single point with electric field gradients (10 atoms, 6×6×6 k-mesh): 6 s on 4 vCPUs (AMD EPYC).", "r²SCAN single point (10 atoms, 6×6×6 k-mesh): 6 s on 4 vCPUs (AMD EPYC).", "Together these used 48 vCPU-seconds."]}}